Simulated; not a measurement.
{"formula": "BiGe2Te4", "space_group": "Cmcm", "property": "electric field gradients and quadrupole couplings", "method": {"name": "r²SCAN+rVV10", "program": "dft", "known_error": "In our tests on 74 crystals, 83 quadrupole couplings of various elements lay typically 10% from the measured ones, and within 25% four times in five, though small ones can be far off."}, "notes": ["The gradients are for atoms at rest. Vzz is the tensor's principal value of largest size. A coupling is the size of eQVzz/h, for the isotope's tabulated quadrupole moment Q (Stone, IAEA, INDC(NDS)-0833, 2021, and for Bi arXiv:2503.19488). A site's number counts its element's sites in the structure's order. The gradients are calculated with harder PAW data than usual, which can change the gradients at elements other than Bi by about a tenth.", "Spin–orbit coupling is left out, which can move the gradients at and beside Bi and Te. In our tests it moved some heavy elements' by next to nothing, and Bi's in Bi₂Se₃ by over half."], "caution": "Some of these results are doubtful; see the notes after them.", "structure": {"cell": {"a": 4.198, "b": 13.647, "c": 14.149}, "sites": [["Bi", "4c", 0, 0.0887, 0.25], ["Ge", "8f", 0, 0.3608, 0.0547], ["Te", "4a", 0, 0, 0], ["Te", "4c", 0, 0.4326, 0.25], ["Te", "8f", 0, 0.2699, 0.6224]], "relaxed_in": "r²SCAN+rVV10", "starting_structure": "a calculated one from the Alexandria database"}, "values": {"sites": {"Bi": {"Vzz_1e21_V_per_m2": 11.0, "asymmetry": 0.07, "Vzz_axis": "along c", "isotope": "209Bi", "quadrupole_coupling_size_MHz": 112, "highest_NQR_line_MHz": 18.7}, "Ge": {"Vzz_1e21_V_per_m2": -3.28, "asymmetry": 0.13, "isotope": "73Ge", "quadrupole_coupling_size_MHz": 15.5, "highest_NQR_line_MHz": 2.58}, "Te1": {"Vzz_1e21_V_per_m2": -24.5, "asymmetry": 0.32}, "Te2": {"Vzz_1e21_V_per_m2": -2.06, "asymmetry": 0.34}, "Te3": {"Vzz_1e21_V_per_m2": 6.09, "asymmetry": 0.65}}}, "ground_state": {"method": "r²SCAN+rVV10", "program": "dft", "energy_above_hull_meV_per_atom": 127, "magnetic_order": "none"}, "notes_on_the_results": {"notes": ["By Löwdin's projections, Bi's p orbital along the axis of Vzz holds 0.91 electrons, and the two across it 0.87 each on average. These counts move charge from anions to cations, so they compare only between sites with like neighbours, and to about 0.03 electron. In our tests an imbalance of under 0.2 electron followed the gradient poorly.", "At Ge, Te1, Te2 and Te3, a coarser mesh of k-points may change the gradient by up to a quarter, or by 0.04 × 10²¹ V/m² where it is small."]}, "run_times": {"this_property": ["r²SCAN+rVV10 single point with electric field gradients, 2 runs (14 atoms, 800 eV cutoff): 51 s (240 k-points) and 88 s (450 k-points) on 16 vCPUs (AMD EPYC).", "r²SCAN+rVV10 single point (14 atoms, 240 k-points): 25 s on 16 vCPUs (AMD EPYC).", "Together these used 44 vCPU-minutes."]}}